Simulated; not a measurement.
{"title": "Selective deposition: RuCpEt(CO)₂ [dicarbonyl(cyclopentadienyl)(ethyl)ruthenium] on a layer of the inhibitor AcOH [acetic acid] on methylated amorphous SiO₂ (a model of SiOCH), with 2.8 Si–CH₃ and 1.4 OH per nm²", "layer": {"each_molecule_binds_by": "AcOH + OH* → C₂H₃O₂* + H₂O", "molecules_in_the_full_cell": 1, "molecules_per_nm2": 0.7, "note": "The layer is taken as given here, whether or not it would form and last at a process's temperature."}, "notation": "A star marks what is bound to the surface, and an inhibitor's group is written as its formula in square brackets.", "series": [{"series": "Selective deposition: RuCpEt(CO)₂ [dicarbonyl(cyclopentadienyl)(ethyl)ruthenium] on a layer of AcOH [acetic acid] on each surface", "what_changes": "the surface"}, {"series": "Selective deposition: each precursor on a layer of AcOH [acetic acid] on methylated amorphous SiO₂ (a model of SiOCH), with 2.8 Si–CH₃ and 1.4 OH per nm²", "what_changes": "the precursor"}, {"series": "Selective deposition: RuCpEt(CO)₂ [dicarbonyl(cyclopentadienyl)(ethyl)ruthenium] on a layer of each inhibitor on methylated amorphous SiO₂ (a model of SiOCH), with 2.8 Si–CH₃ and 1.4 OH per nm²", "what_changes": "the inhibitor"}], "method": {"slab": "The slab was cut from a glass that the learned potential PET-MAD-S 1.6 quenched from the melt, and that r²SCAN+rVV10 relaxed to zero stress. Its lower part is held, and the cut bonds there are capped with H or OH. That potential chose which silanols to condense, and CH₃ then took the place of four of the six OH that were left. One OH lies in the open, and the other is sheltered, on a Si that also bears a CH₃. r²SCAN+rVV10 relaxed that, and found none of a learned potential's annealed forms lower. Learned potentials proposed the layer's packing. For this record DFT relaxed all but the 34 held atoms of the slab's 114 (Si₂₉C₆H₂₂O₅₇), in a periodic cell of 12.05 by 12.04 Å at 91° (1.45 nm²) that is 30 Å high.", "dft": "Plane-wave PAW DFT, with a cutoff of 540 eV (around which the plane waves fade out), the Γ point alone, Gaussian smearing of 0.01 eV and a dipole correction. Each gas is one molecule in a box, at the same cutoff. Structures were converged on r²SCAN+rVV10's own forces, to 0.05 eV/Å, or at worst 0.1, unless a doubt says otherwise, by our optimiser, in which a learned potential only chooses the next point. Each energy is then a single point with a search for lower electronic states, magnetic ones included. The values in HSE06-D3(BJ), optB88-vdW, rev-vdW-DF2 and ωB97M-V are such single points on r²SCAN+rVV10's structures, and not those methods' own minima or saddles.", "search": "The structures were proposed by the potential PET-MAD (PET-MAD-S 1.6, learned from r²SCAN without spin), with D3(BJ) added. For binding, the whole precursor was dropped on the layer from up to 32 starts, and the lowest were briefly annealed with the layer. A reaction's own start counts as bound too, unless the potential's way in to it has a hump that would hinder it. A lower start behind such a hump is noted, or listed as a reaction if it binds by over 1.8 eV. Each search's energies count from the lowest, in DFT, of a few forms of the layer alone, among them any lower one that it had itself made. These reactions were searched, unless a note says otherwise: the sort that is fastest on the clean face and up to two others, at the roomiest places that the layer leaves, and the likeliest of a few sorts of attack on the inhibitor. For each, the precursor was lowered into the layer from up to 32 starts, held with its bonds half made, and annealed. The lowest structures were climbed to saddles, or scanned along those bonds. Where the top was low, the precursor was also drawn back out by stages, to look for a higher point on its way in. DFT then converged the best path's top and its products, but didn't follow the path between them. A saddle has a negative curvature in DFT along the reacting bonds, and may have soft unstable motions besides. Where none was reached, the top is a structure that springs held, without the springs' energy, which can lie above or below the true saddle. Where the way in has a top too, the values are for the one whose free energy at 500 K is estimated to be higher, and each rate takes whichever is higher by its own method and temperature. A second learned potential also annealed some of the best structures, and its structure is used where DFT found that clearly lower. A lower pose or path, or another reaction altogether, may exist.", "states": "All of these are r²SCAN+rVV10's, unless a key names another method. An atom's number is its place in the cell, and a bonded neighbour is any atom within about 1.3 times the sum of the covalent radii, which at a saddle can be a mere contact. Energies count from the surface before the step, with any arriving gas far away. A slab's gap and edges are those of the whole thin slab at its k-points, surface states and underside included, so they aren't the material's own. The dipole is the whole cell's, and is positive where its positive end is on top. The room above a site is the mean distance to the inhibitors' nearest heavy atom from points 1.5, 3 and 4.5 Å above it, each counted up to 6 Å. Positions are those of the precursor and the atoms that hold it, with the vacuum along +z.", "rates": "Rates are by transition-state theory, from each named method's energies on r²SCAN+rVV10's structures, with a value for each temperature. The spread is the range of the methods' logarithms. rev-vdW-DF2 and optB88-vdW are close kin, so their agreement shows little. Gases are ideal, with their translation, rigid rotation, symmetry number and spin. Estimated vibrations come from a rule of ours, which turns a gas's rigid motions into soft vibrations and is fitted to calculated ones, so their prefactors are only typical ones. On 919 calculated states, most of them outside that fit, it misses the free energy's thermal part by 12% on average (about 13-fold in a rate at 280 °C), and by far more with bulky ligands, so it's shifted to match a like calculated state where there is one. For a bulky precursor that is bonded or reacting on an insulator's layer, that shift instead comes from fits of ours to how tightly its structure is held, made on about 4,000 calculated states. With each face left out in turn, they miss those states' thermal part by 5% on average (about threefold in a rate at 250 °C). They're less sure in the most crowded states, and at a top that is no saddle. Every site is taken to cover 0.2 nm², to match the calculated one, to ignore its neighbours and to trap each molecule that strikes it while it's empty. Desorption follows from that by detailed balance. “At once” marks a constant over kT/h, about 10¹³ s⁻¹, where this theory fails and no spread is given. A reaction's rate is how fast an unreacted site is converted for good, if that were its only reaction. A product can fall back until its by-product leaves, or until a further step uses it up, which is assumed to take a second. Only the time that a site spends unreacted is counted, so a rate can exceed that step's. The rate includes the wait for a molecule, so it can't exceed the collisions, and methods that all reach that limit may still differ on the barrier. Tunnelling, other conformers and a weakly bound molecule's free gliding are left out, so the spread isn't the whole error. These are single steps on an ideal face, and not rates of growth."}, "known_errors": ["This method's transition states missed our check against measurements: r²SCAN+rVV10 put 18 of 19, mostly of small molecules on silicon and metals, lower against the gas than experiments do, and was off by 0.38 eV on average (76% of their mean size, or 3.7 decades in a rate at 250 °C), and rev-vdW-DF2 by 0.30 eV (59%). A second check judged r²SCAN+rVV10's mean errors by pass marks that we fixed beforehand. Its measurements are mostly of small molecules, and its desorptions mostly of weakly bound ones, near 200 K. The 55 free-energy barriers to desorption from metals were 22% off, mostly too high, which passes, but is no better than guessing one value for all (rev-vdW-DF2 was 30% off, mostly too low, and misses). Without Au and Ag r²SCAN+rVV10's error is 32%, which would miss. The 31 on bare oxides and graphite were 18% off, which passes (rev-vdW-DF2 was 29% off, and misses). The 20 prefactors of desorption were 1.5 decades off, mostly too high, which only just passes, but is no better than guessing one value for all. The 16 free-energy barriers to a first reaction on metals were 26% off, mostly too low, which misses (rev-vdW-DF2 was 26% off, mostly too low, and misses). The 14 free-energy barriers to a layer's decomposition on metals were 51% off, mostly too high, which misses, and is no better than guessing one value for all (rev-vdW-DF2 was 50% off, and misses). The worst was four times too high, in a perfect layer that left its fragments no free site, and 3 more layers gave no value. The 10 chances that a precursor reacts at a collision were 4.2 decades off, too high in 8, which misses, and is no better than guessing one value for all (rev-vdW-DF2 was 4.0 decades off, too high in 8, and misses). About half of those references are our estimates from the dose that saturates a face, whereas the calculation is for its best site. The 12 chances that H₂ or CH₄ reacts at a collision with a metal were 1.6 decades off, too high in 12, which passes (rev-vdW-DF2 was 1.0 decades off, too high in 10, and passes). The 43 full layers' densities were 27% off, which misses. On metals the outcome was right for 42 of 43 molecules that react on heating, and 18 of 27 that leave whole, which misses. Another 5 of its slowest cases hadn't ended. No rate was checked for a precursor of Mo, Ru or Hf, on a native oxide, or for any precursor on a layer.", "The layer is one packing in a small periodic cell, on an ideal slab, and a missing molecule repeats in every cell. A real layer has a range of gaps, and boundaries and dirt, and can spread aside to make room. A co-reactant can also change it, as by hydrolysing a silane's remaining ligands. So these numbers don't say whether a real film grows. No barrier in a layer has been checked against a measurement.", "Forty cases on layers were searched again, from another seed and with twice the effort. In r²SCAN+rVV10, 76 bound states moved by 0.06 eV on average (5% of the binding), and three were lower by 0.2 to 0.9 eV. 126 reactions' tops moved by 0.15 eV (13% of their mean distance from the gas's level): 12 were lower by 0.2 to 1.3 eV, and 14 higher by 0.2 to 1.0. So the fastest rate at 250 °C moved over a hundredfold on 17 of 75 faces. Both searches share their potentials and their rules for sites, and can miss the same path.", "Outside the rates, energies are electronic ones, extrapolated to no smearing, with no zero-point, thermal or entropy terms and no spin–orbit coupling. They hold for this slab and coverage, and the slab's size wasn't varied for this case.", "These are calculated steps on ideal slabs, and no forecast of whether or where a film grows, even where the methods agree. A rule that we built on such steps called 22 of 50 published cases of selective deposition rightly (44%), where always saying “no selectivity” gets 25.", "The SiOCH slab may not be in its lowest form. "], "doubts": ["This is one patch of 1.5 nm² of one glass, whose sites differ from each other and from other patches'. It has strained small rings, and hollows about 5 Å deep. Its methyls are all on top, where a real low-k film also has them inside, and often pores."], "on_the_full_layer": {"doubts": ["Some of these results are doubtful; see the notes after them."], "the_layer_alone": {"room_above_the_roomiest_site_Å": 6.0, "gap_eV": {"r²SCAN+rVV10": 5.8, "HSE06-D3(BJ)": 6.88}, "band_edges_from_the_vacuum_eV": {"r²SCAN+rVV10": {"highest_filled": -6.81, "lowest_empty": -1.02}, "HSE06-D3(BJ)": {"highest_filled": -7.73, "lowest_empty": -0.85}}, "dipole_e_Å": 0.18}, "binding": {"value": {"quantity": "adsorption energy of the whole precursor, which is negative where it binds", "eV": {"r²SCAN+rVV10": -0.59, "HSE06-D3(BJ)": -0.67, "optB88-vdW": -0.75, "rev-vdW-DF2": -0.53, "ωB97M-V": -0.63}, "agreement": "The slab's 5 methods with dispersion agree on the sign, and span 0.22 eV, or 37% of r²SCAN+rVV10's value."}, "held_by": "no bond or hydrogen bond, going by distances", "shortest_distances_Å": {"its H to the face's O": 2.35}, "height_of_its_Ru_above_the_undisturbed_layer's_highest_heavy_atom_Å": 1.6, "bader_charge_of_the_bound_molecule_e": 0.0}, "reactions": [{"sort": "exchange of its C₅H₅ with the face's O–H", "equation": "O–H* + RuCpEt(CO)₂ → O–RuEt(CO)₂* + CpH", "outcome": "DFT converged a saddle, which in the learned potential leads from the whole precursor to the products. On the way in between the inhibitors, the potential found no hump that lay above both its own top of the reaction and a level 1.1 eV under the gas.", "values": [{"quantity": "energy of the saddle, from the layer and the gas apart", "eV": {"r²SCAN+rVV10": 1.18, "HSE06-D3(BJ)": 1.21, "optB88-vdW": 0.88, "rev-vdW-DF2": 1.23, "ωB97M-V": 1.49}, "agreement": "The slab's 5 methods with dispersion agree on the sign, and span 0.61 eV, or 52% of r²SCAN+rVV10's value."}, {"quantity": "barrier, from the bound precursor to the saddle", "eV": {"r²SCAN+rVV10": 1.78, "HSE06-D3(BJ)": 1.88, "optB88-vdW": 1.63, "rev-vdW-DF2": 1.76, "ωB97M-V": 2.12}, "agreement": "The slab's 5 methods with dispersion span 0.49 eV, or 28% of r²SCAN+rVV10's value."}, {"quantity": "that top less the same reaction's on the clean face, each from its own reactants apart, in its own cell and at its own best site, which needn't be the same one", "eV": {"r²SCAN+rVV10": 0.66, "HSE06-D3(BJ)": 0.69, "optB88-vdW": 0.62, "rev-vdW-DF2": 0.63, "ωB97M-V": 0.66}, "agreement": "The slab's 5 methods with dispersion agree on the sign, and span 0.07 eV, or 11% of r²SCAN+rVV10's value."}, {"quantity": "reaction energy with all the products on the surface, from the layer and the gas apart", "eV": {"r²SCAN+rVV10": 0.91, "HSE06-D3(BJ)": 0.89, "optB88-vdW": 0.57, "rev-vdW-DF2": 0.98, "ωB97M-V": 1.03}, "agreement": "The slab's 5 methods with dispersion agree on the sign, and span 0.46 eV, or 51% of r²SCAN+rVV10's value."}, {"quantity": "reaction energy with its last product in the gas, from the layer and the gas apart", "eV": {"r²SCAN+rVV10": 1.95, "HSE06-D3(BJ)": 1.93, "optB88-vdW": 1.68, "rev-vdW-DF2": 1.9, "ωB97M-V": 2.17}, "agreement": "The slab's 5 methods with dispersion agree on the sign, and span 0.49 eV, or 25% of r²SCAN+rVV10's value."}], "notes": ["HSE06-D3(BJ)'s values are less sure, since the program warned of the reaction's top (dispersion reference change)."], "states": [{"state": "the reaction's top", "energy_eV": 1.18, "lengths_Å": {"H107–C116": 1.3, "Ru115–O106": 2.1, "O106–H107": 1.34, "Ru115–C116": 3.27, "Ru115–C117": 2.99, "Ru115–C118": 2.5, "Ru115–C119": 2.53, "Ru115–C120": 3.05}, "height_of_its_Ru_above_the_undisturbed_layer's_highest_heavy_atom_Å": 0.1, "bonded_neighbours_Å": {"O106": "Si72 1.62, Ru115 2.10", "H107": "C116 1.30", "Ru115": "C133 1.81, C135 1.83, C127 2.10, C118 2.50, C119 2.53, O106 2.10", "C116": "H121 1.09, H107 1.30, C120 1.44, C117 1.45"}, "bader_charges_e": {"O106": -1.44, "H107": 0.4, "Ru115": 0.98, "C116": -0.17}, "gap_eV": {"r²SCAN+rVV10": 3.12, "HSE06-D3(BJ)": 3.97}, "dipole_e_Å": 0.07}, {"state": "the products on the surface", "energy_eV": 0.91, "lengths_Å": {"H107–C116": 1.1, "Ru115–O106": 2.01, "O106–H107": 2.19, "Ru115–C116": 3.31, "Ru115–C117": 2.74, "Ru115–C118": 2.5, "Ru115–C119": 2.85, "Ru115–C120": 3.29}, "height_of_its_Ru_above_the_undisturbed_layer's_highest_heavy_atom_Å": 0.0, "bonded_neighbours_Å": {"O106": "Si72 1.59, Ru115 2.01", "H107": "C116 1.10", "Ru115": "C133 1.79, C135 1.85, C127 2.10, C118 2.50, O106 2.01", "C116": "H107 1.10, H121 1.10, C120 1.49, C117 1.49"}, "bader_charges_e": {"O106": -1.48, "H107": 0.11, "Ru115": 1.03, "C116": 0.01}, "gap_eV": {"r²SCAN+rVV10": 2.88, "HSE06-D3(BJ)": 3.86}, "dipole_e_Å": 0.12}, {"state": "the surface without what leaves", "energy_eV": 1.95, "lengths_Å": {"Ru115–O106": 1.95}, "height_of_its_Ru_above_the_undisturbed_layer's_highest_heavy_atom_Å": -0.6, "bonded_neighbours_Å": {"O106": "Si72 1.61, Ru115 1.95", "Ru115": "C133 1.80, C135 1.85, C127 2.06, O106 1.95"}, "bader_charges_e": {"O106": -1.45, "Ru115": 1.01}, "gap_eV": {"r²SCAN+rVV10": 3.16, "HSE06-D3(BJ)": 4.27}, "dipole_e_Å": 0.21}], "positions_Å": {"the reaction's top": "Si72 8.60 6.60 14.68; O106 7.38 6.28 15.70; H107 6.21 5.90 15.19; Ru115 6.71 6.93 17.58; C116 4.92 5.73 15.12; C117 4.58 7.09 15.48; C118 4.34 7.16 16.83; C119 4.45 5.82 17.38; C120 4.74 4.96 16.33; H121 4.77 5.32 14.12; H122 4.60 7.93 14.80; H123 4.01 8.04 17.37; H124 4.20 5.52 18.39; H125 4.83 3.89 16.41; C126 8.68 5.92 19.81; C127 7.99 5.55 18.51; H128 9.28 5.08 20.17; H129 7.97 6.17 20.60; H130 9.36 6.77 19.68; H131 7.31 4.70 18.65; H132 8.71 5.31 17.73; C133 7.99 8.20 17.78; O134 8.78 9.01 17.97; C135 6.02 7.45 19.20; O136 5.57 7.79 20.20"}}, {"sort": "exchange of its Et with the face's O–H", "equation": "O–H* + RuCpEt(CO)₂ → O–Ru(C₅H₅)(CO)₂* + C₂H₆", "outcome": "DFT converged a saddle, which in the learned potential leads from the whole precursor to the products. On the way in between the inhibitors, the potential found no hump that lay above both its own top of the reaction and a level 1.1 eV under the gas.", "values": [{"quantity": "energy of the saddle, from the layer and the gas apart", "eV": {"r²SCAN+rVV10": 1.73, "HSE06-D3(BJ)": 1.72, "optB88-vdW": 1.43, "rev-vdW-DF2": 1.73, "ωB97M-V": 1.62}, "agreement": "The slab's 5 methods with dispersion agree on the sign, and span 0.30 eV, or 17% of r²SCAN+rVV10's value."}, {"quantity": "barrier, from the bound precursor to the saddle", "eV": {"r²SCAN+rVV10": 2.33, "HSE06-D3(BJ)": 2.39, "optB88-vdW": 2.18, "rev-vdW-DF2": 2.26, "ωB97M-V": 2.25}, "agreement": "The slab's 5 methods with dispersion span 0.21 eV, or 9% of r²SCAN+rVV10's value."}, {"quantity": "that top less the same reaction's on the clean face, each from its own reactants apart, in its own cell and at its own best site, which needn't be the same one", "eV": {"r²SCAN+rVV10": 0.9, "HSE06-D3(BJ)": 0.93, "optB88-vdW": 0.86, "rev-vdW-DF2": 0.89, "ωB97M-V": 0.88}, "agreement": "The slab's 5 methods with dispersion agree on the sign, and span 0.07 eV, or 8% of r²SCAN+rVV10's value."}, {"quantity": "reaction energy with all the products on the surface, from the layer and the gas apart", "eV": {"r²SCAN+rVV10": -0.11, "HSE06-D3(BJ)": -0.19, "optB88-vdW": -0.41, "rev-vdW-DF2": -0.02, "ωB97M-V": -0.3}, "agreement": "The slab's 5 methods with dispersion agree on the sign, and span 0.39 eV, or 355% of r²SCAN+rVV10's value."}, {"quantity": "reaction energy with its last product in the gas, from the layer and the gas apart", "eV": {"r²SCAN+rVV10": 0.15, "HSE06-D3(BJ)": 0.1, "optB88-vdW": -0.06, "rev-vdW-DF2": 0.21, "ωB97M-V": 0.01}, "agreement": "The slab's 5 methods with dispersion disagree on the sign, and span 0.27 eV, or 180% of r²SCAN+rVV10's value."}], "states": [{"state": "the reaction's top", "energy_eV": 1.73, "lengths_Å": {"H107–C127": 1.23, "Ru115–O106": 2.96, "O106–H107": 1.56, "Ru115–C127": 2.51}, "height_of_its_Ru_above_the_undisturbed_layer's_highest_heavy_atom_Å": 0.2, "bonded_neighbours_Å": {"O106": "Si72 1.57", "H107": "C127 1.23, Ru115 2.01", "Ru115": "8 C at 1.86 to 2.51, H107 2.01", "C127": "H131 1.09, H132 1.09, H107 1.23, C126 1.52, Ru115 2.51"}, "bader_charges_e": {"O106": -1.57, "H107": 0.24, "Ru115": 0.93, "C127": -0.2}, "gap_eV": {"r²SCAN+rVV10": 2.54, "HSE06-D3(BJ)": 3.68}, "dipole_e_Å": 0.56}, {"state": "the products on the surface", "energy_eV": -0.11, "lengths_Å": {"H107–C127": 1.09, "Ru115–O106": 2.04, "O106–H107": 4.14, "Ru115–C127": 4.95}, "height_of_its_Ru_above_the_undisturbed_layer's_highest_heavy_atom_Å": -0.6, "bonded_neighbours_Å": {"O106": "Si72 1.58, Ru115 2.04", "H107": "C127 1.09", "Ru115": "C133 1.86, C135 1.87, C116 2.20, C117 2.21, C120 2.25, C118 2.29, C119 2.30, O106 2.04", "C127": "H107 1.09, H132 1.09, H131 1.09, C126 1.52"}, "bader_charges_e": {"O106": -1.48, "H107": -0.01, "Ru115": 1.07, "C127": 0.05}, "gap_eV": {"r²SCAN+rVV10": 3.14, "HSE06-D3(BJ)": 4.32}, "dipole_e_Å": 0.15}, {"state": "the surface without what leaves", "energy_eV": 0.15, "lengths_Å": {"Ru115–O106": 2.04}, "height_of_its_Ru_above_the_undisturbed_layer's_highest_heavy_atom_Å": -0.4, "bonded_neighbours_Å": {"O106": "Si72 1.58, Ru115 2.04", "Ru115": "C133 1.86, C135 1.87, C116 2.22, C117 2.22, C120 2.25, C118 2.29, C119 2.30, O106 2.04"}, "bader_charges_e": {"O106": -1.46, "Ru115": 1.07}, "gap_eV": {"r²SCAN+rVV10": 3.15, "HSE06-D3(BJ)": 4.34}, "dipole_e_Å": 0.3}]}, {"sort": "loss of its CO to the gas", "equation": "RuCpEt(CO)₂ → Ru(C₅H₅)Et(CO)* + CO"}, {"sort": "an attack at a lone pair of the inhibitor's O", "equation": "[C₂H₃O₂]* + RuCpEt(CO)₂ → [C₂H₃O₂]Ru(C₅H₅)Et(CO)* + CO", "outcome": "DFT converged a saddle. On the way in between the inhibitors, the potential found no hump that lay above both its own top of the reaction and a level 1.1 eV under the gas.", "doubts": ["Some of these results are doubtful; see the notes after them."], "values": [{"quantity": "energy of the saddle, from the layer and the gas apart", "eV": {"r²SCAN+rVV10": 1.98, "HSE06-D3(BJ)": 1.9, "optB88-vdW": 1.67, "rev-vdW-DF2": 1.98, "ωB97M-V": 1.73}, "agreement": "The slab's 5 methods with dispersion agree on the sign, and span 0.31 eV, or 16% of r²SCAN+rVV10's value."}, {"quantity": "barrier, from the bound precursor to the saddle", "eV": {"r²SCAN+rVV10": 2.57, "HSE06-D3(BJ)": 2.57, "optB88-vdW": 2.42, "rev-vdW-DF2": 2.51, "ωB97M-V": 2.36}, "agreement": "The slab's 5 methods with dispersion span 0.21 eV, or 8% of r²SCAN+rVV10's value."}, {"quantity": "reaction energy with all the products on the surface, from the layer and the gas apart", "eV": {"r²SCAN+rVV10": 1.43, "HSE06-D3(BJ)": 1.24, "optB88-vdW": 1.08, "rev-vdW-DF2": 1.43, "ωB97M-V": 1.01}, "agreement": "The slab's 5 methods with dispersion agree on the sign, and span 0.42 eV, or 29% of r²SCAN+rVV10's value."}, {"quantity": "reaction energy with its last product in the gas, from the layer and the gas apart", "eV": {"r²SCAN+rVV10": 1.66, "HSE06-D3(BJ)": 1.49, "optB88-vdW": 1.38, "rev-vdW-DF2": 1.64, "ωB97M-V": 1.24}, "agreement": "The slab's 5 methods with dispersion agree on the sign, and span 0.42 eV, or 25% of r²SCAN+rVV10's value."}], "states": [{"state": "the reaction's top", "energy_eV": 1.98, "lengths_Å": {"Ru115–O111": 2.55, "Ru115–C133": 2.51}, "height_of_its_Ru_above_the_undisturbed_layer's_highest_heavy_atom_Å": 0.4, "bonded_neighbours_Å": {"O111": "C109 1.20", "Ru115": "8 C at 1.83 to 2.51", "C133": "O134 1.14, Ru115 2.51"}, "bader_charges_e": {"O111": -1.21, "Ru115": 0.84, "C133": 1.08}, "gap_eV": {"r²SCAN+rVV10": 2.25, "HSE06-D3(BJ)": 3.09}, "dipole_e_Å": -0.77}, {"state": "the products on the surface", "energy_eV": 1.43, "lengths_Å": {"Ru115–O111": 2.12, "Ru115–C133": 5.7}, "height_of_its_Ru_above_the_undisturbed_layer's_highest_heavy_atom_Å": 0.1, "bonded_neighbours_Å": {"O111": "C109 1.21, Ru115 2.12", "Ru115": "C135 1.82, C127 2.14, C120 2.15, C119 2.16, C116 2.28, C118 2.33, C117 2.35, O111 2.12", "C133": "O134 1.13"}, "bader_charges_e": {"O111": -1.2, "Ru115": 0.87, "C133": 1.21}, "gap_eV": {"r²SCAN+rVV10": 2.48, "HSE06-D3(BJ)": 3.23}, "dipole_e_Å": -0.67}, {"state": "the surface without what leaves", "energy_eV": 1.66, "lengths_Å": {"Ru115–O111": 2.11}, "height_of_its_Ru_above_the_undisturbed_layer's_highest_heavy_atom_Å": 0.1, "bonded_neighbours_Å": {"O111": "C109 1.21, Ru115 2.11", "Ru115": "C135 1.82, C127 2.14, C120 2.15, C119 2.16, C116 2.28, C118 2.33, C117 2.35, O111 2.11"}, "bader_charges_e": {"O111": -1.2, "Ru115": 0.87}, "gap_eV": {"r²SCAN+rVV10": 2.4, "HSE06-D3(BJ)": 3.15}, "dipole_e_Å": -0.7}], "notes_on_the_results": {"doubts": ["Its saddle wasn't followed down to the reactants and the products."]}}], "rates": {"celsius": [150, 250, 350], "gas_pressure_Pa": 10, "log10_collisions_with_a_site_per_second": [4.2, 4.2, 4.1], "the_whole_molecule": {"vibrations": "estimated", "entropy_of_adsorption_J_per_mol_K_at_250_C_and_1_bar": -191, "desorption": {"log10_rate_constant_per_second": {"r²SCAN+rVV10": [12.2, "at once", "at once"], "rev-vdW-DF2": [12.9, "at once", "at once"], "optB88-vdW": [10.3, 11.8, 12.8], "HSE06-D3(BJ)": [11.3, 12.6, "at once"], "ωB97M-V": [11.7, 12.9, "at once"], "spread": [2.6, null, null]}}, "log10_share_of_sites_taken_if_it_did_not_react": {"r²SCAN+rVV10": [-8.0, -9.1, -9.9], "rev-vdW-DF2": [-8.7, -9.7, -10.4], "optB88-vdW": [-6.1, -7.7, -8.7], "HSE06-D3(BJ)": [-7.1, -8.4, -9.3], "ωB97M-V": [-7.5, -8.8, -9.6], "spread": [2.6, 2.0, 1.7]}}, "reactions": [{"equation": "O–H* + RuCpEt(CO)₂ → O–RuEt(CO)₂* + CpH", "vibrations": "estimated", "over_its_transition_state_from_the_bound_molecule": {"log10_prefactor_per_second_at_250_C": 12.9, "arrhenius_activation_energy_eV_at_250_C": {"r²SCAN+rVV10": 1.65, "rev-vdW-DF2": 1.63, "optB88-vdW": 1.5, "HSE06-D3(BJ)": 1.75, "ωB97M-V": 1.99}, "log10_rate_constant_per_second": {"r²SCAN+rVV10": [-6.7, -3.0, -0.4], "rev-vdW-DF2": [-6.5, -2.8, -0.3], "optB88-vdW": [-5.0, -1.6, 0.8], "HSE06-D3(BJ)": [-7.9, -3.9, -1.2], "ωB97M-V": [-10.8, -6.3, -3.2], "spread": [5.8, 4.7, 4.0]}}, "log10_reverse_rate_constant_per_second": {"r²SCAN+rVV10": [10.8, 11.1, 11.4], "rev-vdW-DF2": [11.0, 11.3, 11.5], "optB88-vdW": [10.3, 10.7, 11.0], "HSE06-D3(BJ)": [10.1, 10.6, 10.9], "ωB97M-V": [8.5, 9.3, 9.8], "spread": [2.5, 2.0, 1.7]}, "desorption_of_its_by_product": {"log10_prefactor_per_second_at_250_C": 17.3, "arrhenius_activation_energy_eV_at_250_C": {"r²SCAN+rVV10": 0.92, "rev-vdW-DF2": 0.79, "optB88-vdW": 0.98, "HSE06-D3(BJ)": 0.92, "ωB97M-V": 1.02}, "log10_rate_constant_per_second": {"r²SCAN+rVV10": [6.4, 8.5, 9.9], "rev-vdW-DF2": [7.9, 9.7, 10.9], "optB88-vdW": [5.6, 7.8, 9.3], "HSE06-D3(BJ)": [6.4, 8.5, 9.9], "ωB97M-V": [5.2, 7.5, 9.1], "spread": [2.7, 2.2, 1.8]}}, "log10_chance_that_a_colliding_molecule_reacts_before_it_leaves": {"r²SCAN+rVV10": [-23.3, -18.9, -15.9], "rev-vdW-DF2": [-22.6, -18.4, -15.5], "optB88-vdW": [-20.0, -16.2, -13.7], "HSE06-D3(BJ)": [-23.0, -18.7, -15.8], "ωB97M-V": [-25.8, -21.0, -17.7], "spread": [5.8, 4.8, 4.0]}, "log10_rate_per_site_per_second_if_it_were_the_only_reaction": {"r²SCAN+rVV10": [-19.1, -14.7, -11.8], "rev-vdW-DF2": [-18.4, -14.2, -11.4], "optB88-vdW": [-15.8, -12.1, -9.6], "HSE06-D3(BJ)": [-18.8, -14.5, -11.6], "ωB97M-V": [-21.6, -16.8, -13.6], "spread": [5.8, 4.7, 4.0]}}, {"equation": "O–H* + RuCpEt(CO)₂ → O–Ru(C₅H₅)(CO)₂* + C₂H₆", "vibrations": "estimated", "over_its_transition_state_from_the_bound_molecule": {"log10_prefactor_per_second_at_250_C": 12.3, "log10_rate_constant_per_second": {"r²SCAN+rVV10": [-14.3, -9.2, -5.8], "rev-vdW-DF2": [-13.6, -8.6, -5.3], "optB88-vdW": [-12.6, -7.9, -4.6], "HSE06-D3(BJ)": [-15.1, -9.9, -6.3], "ωB97M-V": [-13.4, -8.5, -5.2], "spread": [2.5, 2.0, 1.7]}}, "log10_rate_per_site_per_second_if_it_were_the_only_reaction": {"r²SCAN+rVV10": [-22.3, -18.4, -15.7], "rev-vdW-DF2": [-22.3, -18.4, -15.7], "optB88-vdW": [-18.8, -15.5, -13.3], "HSE06-D3(BJ)": [-22.2, -18.3, -15.6], "ωB97M-V": [-21.0, -17.3, -14.8], "spread": [3.5, 2.9, 2.4]}}, {"equation": "RuCpEt(CO)₂ → Ru(C₅H₅)Et(CO)* + CO"}, {"equation": "[C₂H₃O₂]* + RuCpEt(CO)₂ → [C₂H₃O₂]Ru(C₅H₅)Et(CO)* + CO, where the inhibitor's group is in square brackets", "vibrations": "estimated", "over_its_transition_state_from_the_bound_molecule": {"log10_prefactor_per_second_at_250_C": 12.5, "log10_rate_constant_per_second": {"r²SCAN+rVV10": [-17.8, -12.0, -8.1], "rev-vdW-DF2": [-17.0, -11.4, -7.5], "optB88-vdW": [-16.0, -10.5, -6.8], "HSE06-D3(BJ)": [-17.8, -12.0, -8.1], "ωB97M-V": [-15.3, -10.0, -6.4], "spread": [2.5, 2.0, 1.7]}}, "log10_rate_per_site_per_second_if_it_were_the_only_reaction": {"r²SCAN+rVV10": [-25.8, -21.1, -18.0], "rev-vdW-DF2": [-25.7, -21.1, -18.0], "optB88-vdW": [-22.1, -18.2, -15.5], "HSE06-D3(BJ)": [-24.9, -20.4, -17.4], "ωB97M-V": [-22.8, -18.8, -16.0], "spread": [3.7, 2.9, 2.5]}}]}, "notes_on_the_results": {"doubts": ["D3's coefficients for Ru switch near these structures, by a step of about 0.09 eV for each such atom, so HSE06-D3(BJ)'s values are less sure."]}}, "run_times": ["annealing of the layer with the learned potential PET-MAD and D3(BJ) (114 atoms): 529 s on 16 vCPUs (AMD EPYC).", "search for the precursor's poses on the layer with the learned potential PET-MAD and D3(BJ) (136 atoms): 744 s on 16 vCPUs (AMD EPYC).", "search for the precursor's reaction in the layer with the learned potential PET-MAD and D3(BJ), 4 runs (136 atoms): 2,500 to 3,173 s each on 16 vCPUs (AMD EPYC).", "r²SCAN+rVV10 relaxation of a molecule in the DFT code, with the learned potential PET-MAD choosing the steps, 4 runs (2 to 22 atoms): 14 to 73 s each on 8 vCPUs (AMD EPYC).", "r²SCAN+rVV10 single point of a molecule in the DFT code, with a search for lower electronic states, 4 runs (2 to 22 atoms): 18 to 77 s each on 8 vCPUs (AMD EPYC).", "r²SCAN+rVV10 relaxation, with the learned potential PET-MAD choosing the steps, 14 runs (114 to 136 atoms): 33 to 210 s each on 16 vCPUs (AMD EPYC, Intel Xeon).", "anneals by molecular dynamics, and relaxations with a learned potential, and not DFT, 5 runs (136 atoms): 101 to 240 s each on one shared H100.", "r²SCAN+rVV10 single point, with a search for lower electronic states, 14 runs (114 to 136 atoms): 60 to 397 s each on 16 vCPUs (AMD EPYC, Intel Xeon).", "r²SCAN+rVV10 search for a saddle in the DFT code, with the learned potential PET-MAD choosing the steps, 7 runs (136 atoms): 217 to 612 s each on 16 vCPUs (AMD EPYC, Intel Xeon).", "rev-vdW-DF2 single point, with a search for lower electronic states (114 atoms): 46 s on 16 vCPUs (AMD EPYC).", "optB88-vdW single point, with a search for lower electronic states (114 atoms): 68 s on 16 vCPUs (AMD EPYC).", "HSE06-D3(BJ) single point, with a search for lower electronic states (114 atoms): 15 s on one H200.", "ωB97M-V single point, with a search for lower electronic states (114 atoms): 30 s on one H200.", "rev-vdW-DF2 single point of a molecule in the DFT code, with a search for lower electronic states, 4 runs (2 to 22 atoms): 12 to 69 s each on 8 vCPUs (AMD EPYC).", "optB88-vdW single point of a molecule in the DFT code, with a search for lower electronic states, 4 runs (2 to 22 atoms): 10 to 156 s each on 8 vCPUs (AMD EPYC, Intel Xeon).", "HSE06-D3(BJ) single point of a molecule in the DFT code, with a search for lower electronic states (22 atoms): 9 s on one H200.", "ωB97M-V single point of a molecule in the DFT code, with a search for lower electronic states (22 atoms): 16 s on one H200.", "HSE06-D3(BJ) single point of a molecule in the DFT code, with a search for lower electronic states, 3 runs (2 to 11 atoms): 11 to 26 s each on 8 vCPUs (AMD EPYC).", "ωB97M-V single point of a molecule in the DFT code, with a search for lower electronic states, 3 runs (2 to 11 atoms): 28 to 82 s each on 8 vCPUs (AMD EPYC, Intel Xeon).", "rev-vdW-DF2 single points on 13 structures in the DFT code, with a search for lower electronic states (136 atoms): 1,254 s on 16 vCPUs (Intel Xeon).", "optB88-vdW single points on 13 structures in the DFT code, with a search for lower electronic states (136 atoms): 1,917 s on 16 vCPUs (Intel Xeon).", "HSE06-D3(BJ) single points on 13 structures in the DFT code, with a search for lower electronic states (136 atoms): 6,352 s on 16 vCPUs (Intel Xeon).", "ωB97M-V single points on 13 structures in the DFT code, with a search for lower electronic states (136 atoms): 22,306 s on 16 vCPUs (Intel Xeon)."]}